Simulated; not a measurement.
{"formula": "La10Bi8O27", "space_group": "P1", "property": "elastic stiffness", "method": {"name": "r²SCAN, from the stresses under strains of about 1% with the atoms relaxed, at 0 K", "program": "dft", "known_error": "In our tests of r²SCAN on semiconductors and insulators without moments, the bulk modulus was typically 6% from the measured one (167 crystals), and the shear modulus 4%, mostly too high (57)."}, "notes": ["The constants are the independent ones, in Voigt's notation, with x along a and y in the plane of a and b.", "The first three moduli are a polycrystal's, as Hill's means of Reuss's and Voigt's bounds, and they give the sound speeds and the Debye temperature. The hydrostatic bulk modulus is a single crystal's, in the limit of zero pressure. The minimum conductivity is Cahill's estimate of what vibrations alone would carry in the same solid fully disordered, at high temperature, and isn't the crystal's.", "An elastically stable crystal can still have unstable vibrations.", "The values leave out spin–orbit coupling.", "The remaining notes are on the crystal's structure and ground state.", "The gap in r²SCAN is typically 20 to 30% too narrow, by our tests.", "With spin–orbit coupling a gap in r²SCAN is usually too narrow, so it needn't be nearer the real one than the gap without."], "caution": "The crystal's structure or ground state is in some doubt; see the notes after the results.", "structure": {"cell": {"a": 8.222, "b": 10.399, "c": 10.429, "alpha": 70.92, "beta": 78.59, "gamma": 78.57}, "sites": [["La", "1a", 0, 0, 0], ["La", "1a", 0.0014, 0.6818, 0.3094], ["La", "1a", 0.1707, 0.6763, 0.6381], ["La", "1a", 0.1753, 0.3406, 0.9488], ["La", "1a", 0.3389, 0.6752, 0.9698], ["La", "1a", 0.497, 0.7013, 0.3037], ["La", "1a", 0.5022, 0.0086, 0.9674], ["La", "1a", 0.6756, 0.6463, 0.6429], ["La", "1a", 0.6785, 0.3342, 0.9497], ["La", "1a", 0.8353, 0.6769, 0.9687], ["Bi", "1a", 0.0075, 0.3419, 0.6424], ["Bi", "1a", 0.1725, 0.0029, 0.3022], ["Bi", "1a", 0.3326, 0.3637, 0.2845], ["Bi", "1a", 0.3371, 0.9797, 0.6652], ["Bi", "1a", 0.4979, 0.3438, 0.6406], ["Bi", "1a", 0.6719, 0.0012, 0.3021], ["Bi", "1a", 0.8397, 0.3643, 0.2864], ["Bi", "1a", 0.8373, 0.9808, 0.6658], ["O", "1a", 0.0431, 0.7497, 0.075], ["O", "1a", 0.0712, 0.3894, 0.3207], ["O", "1a", 0.1142, 0.9199, 0.6191], ["O", "1a", 0.1307, 0.5862, 0.8797], ["O", "1a", 0.2032, 0.7845, 0.38], ["O", "1a", 0.2105, 0.0909, 0.081], ["O", "1a", 0.2249, 0.3947, 0.698], ["O", "1a", 0.2651, 0.9378, 0.8766], ["O", "1a", 0.3168, 0.5698, 0.2473], ["O", "1a", 0.3748, 0.3883, 0.0794], ["O", "1a", 0.41, 0.7677, 0.7074], ["O", "1a", 0.4487, 0.9499, 0.2537], ["O", "1a", 0.4641, 0.5655, 0.5521], ["O", "1a", 0.4678, 0.2662, 0.8583], ["O", "1a", 0.5419, 0.7694, 0.0549], ["O", "1a", 0.5602, 0.0284, 0.7241], ["O", "1a", 0.6341, 0.57, 0.893], ["O", "1a", 0.6997, 0.0894, 0.085], ["O", "1a", 0.7083, 0.7828, 0.3913], ["O", "1a", 0.7279, 0.3929, 0.6945], ["O", "1a", 0.7726, 0.5709, 0.2477], ["O", "1a", 0.8247, 0.9386, 0.8773], ["O", "1a", 0.8486, 0.7691, 0.7063], ["O", "1a", 0.8874, 0.385, 0.0819], ["O", "1a", 0.9471, 0.9462, 0.2503], ["O", "1a", 0.9696, 0.2532, 0.8624], ["O", "1a", 0.9745, 0.5599, 0.5581]], "relaxed_in": "r²SCAN", "starting_structure": "a calculated one from the Materials Project"}, "values": {"bulk_modulus_GPa": 62.1, "shear_modulus_GPa": 29.0, "young_modulus_GPa": 75.2, "poisson_ratio": 0.3, "elastically_stable": true, "elastic_constants_GPa": {"C11": 139, "C12": 48.4, "C13": 46.7, "C22": 79.5, "C23": 40.9, "C33": 92.5, "C44": 20.8, "C55": 36.4, "C66": 36.9, "C14": 1.2, "C15": 0.4, "C16": 0.2, "C24": -7.9, "C25": 0.1, "C26": 0.2, "C34": -4.2, "C35": 0.4, "C36": 0.2, "C45": 0.0, "C46": -0.2, "C56": -1.5}, "density_g_per_cm3": 7.1, "hydrostatic_bulk_modulus_GPa": 59.4, "bulk_modulus_bounds_GPa": [59.4, 64.8], "shear_modulus_bounds_GPa": [27.5, 30.5], "universal_anisotropy_index": 0.64, "bulk_over_shear_modulus": 2.14, "young_moduli_along_x_y_z_GPa": [101, 52.5, 67.0], "linear_compressibilities_along_x_y_z_per_TPa": [2.11, 8.56, 6.16], "longitudinal_sound_speed_km_per_s": 3.77, "transverse_sound_speed_km_per_s": 2.02, "mean_sound_speed_km_per_s": 2.26, "debye_temperature_K": 256, "minimum_lattice_thermal_conductivity_W_per_m_K": 0.63}, "ground_state": {"method": "r²SCAN", "program": "dft", "energy_above_hull_meV_per_atom": 3, "magnetic_order": "none"}, "notes_on_the_results": {"notes": ["The remaining notes are on the crystal's structure and ground state.", "The ground state's band edges weren't searched for again with spin–orbit coupling, so its gap with that may be too wide."]}, "run_times": {"this_property": ["r²SCAN relaxation in a fixed cell for the elastic constants, 12 runs (45 atoms, 24 k-points): from 90 s (6 steps) to 13 min (7 steps) on 16 vCPUs, summing to 42 min.", "r²SCAN relaxation in a fixed cell for the elastic constants (45 atoms, 24 k-points, 3 steps): 5 s on one H100 GPU.", "Together these used 11 vCPU-hours and 5 s of an H100."]}}